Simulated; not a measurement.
{"formula": "Cs2HgSe2", "space_group": "Pbam", "property": "large polarons", "method": {"name": "r²SCAN+rVV10, by Fröhlich's model and Feynman's solution of it, from the band masses, the Born charges and the vibrations at Γ, with the response to a field in r²SCAN", "program": "dft", "known_error": "In our tests on six simple semiconductors and halides, the electrons' coupling lay within 20% of the value that follows from measurements in five (listed by Devreese, arXiv:cond-mat/0004497) and was half of it in CuCl (whose measured phonon we took from memory), and holes, edges of d or f bands and compounds of Pb, Bi or Po weren't tested."}, "notes": ["Spin–orbit coupling is left out. Where an edge is made of the levels of Hg or Se, other than s levels, it can change that carrier's mass severalfold, and the other values change with the mass.", "Masses are in electron masses, at the polar phonons' energy from each band edge, and α is the Fröhlich coupling. The model leaves out short-range forces, which can trap a carrier whatever its α.", "Here k is in the reciprocal vectors of the cell that is given.", "The remaining notes are on the crystal's structure and ground state.", "The gap in r²SCAN+rVV10 is typically 20 to 30% too narrow, by our tests."], "caution": "Some of these results are doubtful; see the notes after them.", "structure": {"cell": {"a": 8.221, "b": 10.265, "c": 4.734}, "sites": [["Cs", "4g", 0.1057, 0.3314, 0], ["Hg", "2b", 0, 0, 0.5], ["Se", "4h", 0.2282, 0.5933, 0.5]], "relaxed_in": "r²SCAN+rVV10", "starting_structure": "a measured one from the Crystallography Open Database"}, "values": {"electron_frohlich_coupling": null, "electron_polaron_binding_meV": null, "electron_polaron_mass_m_e": null, "hole_frohlich_coupling": null, "hole_polaron_binding_meV": null, "hole_polaron_mass_m_e": null, "mean_longitudinal_polar_phonon_meV": null}, "ground_state": {"method": "r²SCAN+rVV10", "program": "dft", "energy_above_hull_meV_per_atom": 0, "magnetic_order": "none"}, "notes_on_the_results": {"notes": ["A polar vibration is so soft that the coupling depends on small errors in the forces. The lowest polar one lies at 27 cm⁻¹, and its kinetic energy is 53% Hg, 30% Se and 17% Cs. Adding (2.5 meV)² to the square of each vibration's energy changes the coupling by more than our limit of 8%.", "ε∞ is 3.91 and ε₀ is 6.63, and 1/ε∞ − 1/ε₀, as a mean over directions, is 0.106. The longitudinal polar modes that screen most lie between 7 and 32 meV. One mean stands for them only roughly. Of all this, only ε∞ counts as a value.", "Electrons, at Γ: the conductivity mass is 0.48, and α uses ⟨√m⟩² = 0.51. Summed over the polar modes, α is 2.62, and with a mean phonon of 12 meV the length √(ħ/2mω) is 24.5 Å. The polaron is bound by 33.8 meV, and its mass is 0.85. None of these numbers for the electrons counts as a value, since they rest on that soft vibration.", "Holes, at a point near k = (0.35, 0, 0): the conductivity mass is 3.3, and α uses ⟨√m⟩² = 3.9, over 2 bands. Summed over the polar modes, α is 7.08, and with a mean phonon of 12 meV the length √(ħ/2mω) is 8.9 Å. The polaron is bound by 101 meV, and its mass is 220. With the band's anisotropy, the coupling is taken to add to the polaron's mass as α = 9.09 would in a round band. The bands' mixing, which is left out, would make the polaron heavier. By direction and band, the masses run from about 1.4 to 16 or more, so one mass stands for them only roughly. The polaron's binding and mass are unsure, since so strongly coupled a carrier may well trap itself and hop, which a large polaron's model doesn't describe. Another valley at a point near k = (0.4, 0.04, 0.5), 0.07 eV further from the gap, is left out. None of these numbers for the holes counts as a value, since they rest on that soft vibration."]}, "run_times": {"this_property": ["r²SCAN+rVV10 finite-difference Γ-point phonons with their ground state (10 atoms, 40 k-points): 51 s on 16 vCPUs (AMD EPYC).", "r²SCAN DFPT permittivity and Born charges with their ground state (10 atoms, 40 k-points, further k-points of its own for the field's response): 29 s on 16 vCPUs (Intel Xeon).", "r²SCAN+rVV10 single point with band energies, 2 runs (10 atoms, 45 k-points): 13 s (bands at 56 k-points) and 15 s (bands at 98 k-points) on 16 vCPUs (AMD EPYC).", "r²SCAN+rVV10 single point with band energies, 3 runs (10 atoms, 45 k-points): from 9 s (bands at 22 k-points) to 12 s (bands at 20 k-points) on 4 vCPUs (AMD EPYC), summing to 30 s.", "Together these used 31 vCPU-minutes."]}}